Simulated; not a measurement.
{"formula": "KNaIn2Br6", "space_group": "R3", "property": "orbital make-up of the electronic states", "method": {"name": "r²SCAN+rVV10, with Löwdin's projections of the states", "program": "our DFT code", "known_error": "In our tests on 61 crystals, our DFT code and VASP agreed within 0.05 eV on a centre and 1 point on a share nine times in ten, but another choice of orbitals often changes a share by 10 to 60% of itself, and typically moves a centre by 0.1 eV, or by 0.3 for an early metal's d and 0.7 for a metal's p."}, "notes": ["Our DFT code projects the states on free atoms' orbitals, made orthogonal by Löwdin's method, and our own script averages over energy, so counts and shares are approximate.", "A shell's centre is the mean energy of the middle 80% of its filled states, over all its element's atoms, and its marks are the means around their 10% and 90% points. Its count includes its share of the bonds, so a formally empty shell has one too.", "Energies are from the valence-band top, and states are counted down to −17 eV. A shell may have gaps between its marks, so its centre is a mean and needn't be a level. Weight in a distant band can pull a mark far out, and the centre too.", "The shares of the highest filled and the lowest empty state are means over any states that are degenerate with them. Those within 0.3 eV can differ, since a flatter band nearby can outweigh that state.", "The rest of the states lies in shells that aren't named, such as most elements' outer s, or in no orbital, as between the atoms. Most metals' empty p shells aren't projected on, so their neighbours' counts and shares take in part of that weight.", "These states are calculated without spin–orbit coupling, which would split Br 4p and In 5p.", "The remaining notes are on the crystal's structure and ground state.", "The gap of a halide in r²SCAN+rVV10 is typically 25 to 35% too narrow, by our tests."], "values": {"filled_shells": {"K 3p": {"electrons_per_atom": 6.0, "centre_eV": -12.98, "lower_mark_eV": -13.1, "upper_mark_eV": -12.9}, "In 5s": {"electrons_per_atom": 1.4, "centre_eV": -3.58, "lower_mark_eV": -8.2, "upper_mark_eV": -0.1}, "In 5p": {"electrons_per_atom": 1.2, "centre_eV": null, "lower_mark_eV": null, "upper_mark_eV": -2.3}, "Br 4p": {"electrons_per_atom": 5.5, "centre_eV": -2.38, "lower_mark_eV": -4.1, "upper_mark_eV": -1.5}}, "shares_within_0.3_eV_of_the_valence_band_top_percent": {"Br 4p": 49, "In 5s": 45, "In 5p": 3, "the rest": 3}, "shares_within_0.3_eV_of_the_conduction_band_bottom_percent": {"In 5s": 43, "Br 4p": 34, "In 5p": 13, "the rest": 9}, "shares_of_the_highest_filled_state_percent": {"Br 4p": 51, "In 5s": 46, "In 5p": 1, "the rest": 3}, "shares_of_the_lowest_empty_state_percent": {"In 5s": 42, "Br 4p": 31, "In 5p": 18, "the rest": 9}}, "structure": {"cell": {"a": 7.724, "c": 19.453}, "sites": [["K", "3a", 0, 0, 0], ["Na", "3a", 0, 0, 0.492], ["In", "3a", 0, 0, 0.198], ["In", "3a", 0, 0, 0.6923], ["Br", "9b", 0.0065, 0.7121, 0.7671], ["Br", "9b", 0.069, 0.3807, 0.2712]], "relaxed_in": "r²SCAN+rVV10", "starting_structure": "a calculated one from the Alexandria database"}, "ground_state": {"method": "r²SCAN+rVV10", "program": "our DFT code", "energy_above_hull_meV_per_atom": 62, "magnetic_order": "none"}, "notes_on_the_results": {"notes": ["Part of In 5p lies far down, among the s bands, which pull its lower mark down to −14.8 eV, and can pull its centre too, which comes out at −6.25 eV, so neither is given as a value.", "The highest energy at which K 3p holds most of the states is −12.94 eV, and the next band begins 6.70 eV above that."]}, "run_times": {"this_property": ["Our DFT code, r²SCAN+rVV10 single point with density of states (10 atoms, 4×4×4 k-mesh, 9×9×9 k-mesh for the density of states): 56 s on 16 vCPUs (Intel Xeon)."]}}